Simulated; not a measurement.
{"material": "amorphous As₄₅Sb₁₃Te₄₂", "family": "chalcogenide glasses", "design": {"Ge": 0, "As": 45, "Sb": 13, "Si": 0, "Ga": 0, "chalcogens": {"Te": 100}}, "nominal_atomic_percent": {"As": 45, "Sb": 13, "Te": 42.0}, "method": "One small cell of this glass, which a learned potential quenched from the melt. r²SCAN-D3 in the DFT code relaxed the atoms without spin, in a cell whose volume the potential had set, and HSE06 was run on the result. A gap lies between a cell's highest filled and lowest empty levels at Γ. The gap without tail states leaves about four orbitals per hundred atoms out of each band. The formation energy is from the elements' crystals, with no correction. The quench is many orders of magnitude faster than any real melt's, and the glass has no hydrogen or pores, so a deposited film may be denser or lighter. This composition may crystallise or unmix when it is really melted. In tests r²SCAN-D3 lowered the potential's resting cells by 20 to 75 meV/atom, so the potential's structures are approximate. No glass with Sb and without Ge was compared with measurements. In such selenides this potential has given Sb four Se at 2.72 Å, where measured Ge–Ga–Sb–Se glasses have three at 2.58 Å, so this network may be its artefact.", "check_against_measurements": "None of these values has been checked against measurements.", "atoms_in_the_cell": {"As": 36, "Sb": 10, "Te": 34}, "shows_crystalline_order": false, "formation_energy_ev_per_atom": 0.065, "r2scan_gap_ev": 0.692, "r2scan_gap_without_tail_states_ev": 1.16, "hse06_gap_ev": 0.978, "hse06_gap_without_tail_states_ev": 1.495, "relaxation": {"converged": true, "steps": 41, "energy_change_ev": -3.004, "largest_force_left_ev_per_angstrom": 0.042}, "structure_from_the_learned_potential": {"cubic_cell_side_angstrom": 13.585, "positions_angstrom": {"As": [[8.225, 0.175, 4.859], [0.89, 1.648, 6.046], [4.039, 4.225, 13.196], [1.729, 3.417, 12.595], [0.745, 10.666, 11.178], [5.871, 12.904, 4.599], [4.579, 8.523, 0.905], [7.966, 1.095, 7.134], [13.234, 3.458, 8.978], [2.125, 6.496, 9.596], [13.363, 7.071, 10.117], [8.399, 2.55, 1.982], [1.103, 8.221, 5.909], [11.003, 8.161, 4.852], [13.175, 5.216, 3.818], [0.954, 13.072, 0.045], [6.462, 10.668, 5.576], [13.436, 11.699, 1.777], [2.653, 7.771, 2.322], [5.982, 2.314, 2.444], [0.094, 9.337, 9.161], [5.031, 2.003, 0.143], [13.31, 7.726, 3.868], [5.053, 7.57, 8.663], [11.401, 7.257, 1.401], [1.402, 9.768, 1.229], [3.561, 10.778, 0.581], [13.564, 9.045, 12.892], [6.817, 2.413, 12.021], [5.399, 4.271, 11.105], [5.913, 11.321, 7.908], [1.802, 4.096, 10.184], [12.294, 4.94, 1.453], [9.7, 6.856, 3.186], [0.516, 2.321, 2.092], [8.412, 3.763, 13.383]], "Sb": [[11.457, 12.571, 8.631], [8.398, 9.793, 0.563], [3.442, 10.31, 11.428], [1.555, 12.646, 6.838], [3.416, 8.971, 4.683], [1.977, 5.759, 6.502], [9.123, 5.064, 7.049], [7.622, 8.482, 8.668], [9.555, 2.395, 10.12], [6.682, 12.658, 11.557]], "Te": [[6.554, 12.668, 0.89], [10.288, 10.327, 3.537], [6.803, 5.741, 0.487], [6.857, 3.42, 6.54], [10.561, 1.907, 7.4], [3.976, 2.926, 9.349], [6.532, 8.959, 2.612], [4.867, 0.039, 6.967], [3.69, 9.844, 8.11], [12.647, 11.595, 6.083], [12.569, 1.219, 0.257], [12.872, 1.103, 4.046], [8.509, 6.022, 9.745], [10.128, 13.449, 11.206], [12.536, 5.829, 7.909], [6.815, 9.78, 11.7], [4.845, 6.372, 6.325], [0.428, 13.49, 9.514], [9.016, 11.415, 5.925], [0.748, 5.685, 13.513], [11.73, 10.826, 13.581], [3.224, 2.396, 5.147], [5.914, 4.891, 2.998], [2.583, 0.708, 1.724], [3.957, 13.121, 10.991], [2.383, 4.81, 3.654], [7.97, 7.502, 5.975], [9.118, 0.163, 1.154], [9.702, 7.43, 13.008], [11.14, 9.832, 9.491], [10.321, 4.508, 4.139], [2.545, 11.575, 4.063], [11.802, 3.747, 11.147], [3.242, 7.24, 11.867]]}}, "structure_relaxed_by_dft": {"cubic_cell_side_angstrom": 13.585, "positions_angstrom": {"As": [[8.351, 0.306, 5.036], [0.642, 1.533, 6.168], [4.051, 4.209, 13.497], [1.954, 2.943, 13.043], [0.64, 10.452, 11.531], [5.91, 13.251, 4.784], [4.793, 8.446, 0.585], [8.1, 1.325, 7.263], [13.301, 3.703, 8.873], [1.766, 6.737, 9.51], [12.998, 7.196, 10.084], [8.757, 2.198, 1.721], [1.131, 8.187, 5.604], [11.394, 8.469, 4.347], [12.756, 5.081, 3.877], [0.326, 12.344, 0.758], [6.362, 10.888, 5.51], [0.261, 11.667, 3.205], [3.131, 7.697, 2.289], [6.424, 2.251, 2.501], [13.32, 9.564, 9.389], [5.07, 1.991, 0.435], [13.501, 7.493, 3.532], [4.936, 7.756, 8.422], [11.575, 7.163, 1.008], [1.648, 9.409, 1.304], [3.631, 10.615, 0.431], [0.734, 8.328, 12.834], [6.565, 2.166, 12.06], [5.383, 4.293, 11.379], [5.629, 11.332, 7.866], [1.685, 4.418, 10.294], [12.074, 4.758, 1.447], [9.875, 7.278, 2.823], [13.574, 2.185, 2.422], [8.527, 3.243, 13.085]], "Sb": [[11.14, 12.775, 8.784], [8.662, 9.422, 13.344], [3.325, 10.393, 11.289], [1.359, 12.739, 7.312], [3.455, 9.141, 4.575], [2.209, 5.796, 6.244], [9.087, 5.339, 7.033], [7.551, 8.724, 8.493], [9.61, 2.753, 9.944], [6.562, 12.548, 11.739]], "Te": [[6.216, 12.499, 1.04], [10.736, 10.651, 2.915], [7.67, 5.55, 0.468], [6.844, 3.534, 6.589], [10.647, 2.203, 7.314], [3.944, 3.623, 9.219], [6.989, 8.633, 2.0], [4.92, 0.2, 7.287], [3.393, 9.894, 7.872], [12.658, 11.456, 6.382], [12.327, 0.857, 0.55], [12.804, 0.367, 4.218], [7.967, 6.243, 9.686], [9.822, 0.234, 11.149], [12.529, 6.037, 7.723], [6.525, 9.553, 11.494], [4.951, 6.581, 6.074], [0.125, 13.551, 9.781], [8.906, 11.478, 6.012], [0.809, 5.177, 0.306], [11.845, 10.736, 0.317], [2.971, 2.239, 5.242], [6.415, 4.803, 2.936], [2.399, 1.417, 1.625], [4.004, 13.217, 10.788], [2.512, 4.567, 3.678], [8.186, 7.743, 5.866], [8.91, 13.233, 1.182], [10.008, 7.05, 12.403], [10.84, 10.178, 9.997], [10.019, 4.926, 3.995], [2.74, 11.923, 4.043], [11.943, 3.869, 11.076], [2.992, 7.27, 11.806]]}}, "run_times": ["a learned potential's quench at 0.5 K/ps in LAMMPS, 4 melts to a run, 4 runs (400 atoms): 6,628 to 7,552 s each on 4 vCPUs (AMD EPYC).", "a learned potential's quench of 6 small cells in LAMMPS (80 atoms): 224 s on 4 vCPUs (AMD EPYC).", "r²SCAN-D3 relaxation, 6 runs (80 to 82 atoms): 207 to 632 s each on 16 vCPUs (AMD EPYC).", "r²SCAN-D3 single point, 6 runs (80 to 82 atoms): 12 to 27 s each on 16 vCPUs (AMD EPYC, Intel Xeon).", "HSE06 single point, 6 runs (80 to 82 atoms): 26 to 45 s each on 16 vCPUs (AMD EPYC)."]}